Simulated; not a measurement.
{"formula": "La2O2Se", "space_group": "P-3m1", "property": "point defect", "of": {"defect": "N on O's site"}, "method": {"name": "HSE06 supercell at one k-point, with the atoms held where r²SCAN left them after a search in PBEsol, and corrected for its size", "program": "VASP 6.6.1, with our DFT code for the band gap and the permittivities, and pydefect 0.10.1 for the correction", "known_error": "Only two deep acceptors' levels were checked, which were 0.06 and 0.13 eV deeper than measured; it binds localised holes less deeply than our study in r²SCAN, by up to 2 eV in the widest gaps."}, "notes": ["Charges from +3 to −1 were calculated, in a supercell of 50 atoms whose images lie 10.1 Å apart. There, at one mean-value k-point, away from Γ, VASP relaxed 16 defect structures with PBEsol, and then, with r²SCAN, the best at each charge that the defect held. A relaxation stops, often at its first step in the second functional, once it is predicted to gain under 4 meV more in the first or 8 meV in the second, and that gain is counted. One that runs out of steps may have up to 50 meV left. The size correction (after Kumagai and Oba) uses a static permittivity of 15.7 to 16.2 by axis.", "Only the nearest neighbours are listed, so longer bonds may be left out.", "The remaining notes are on the crystal's structure and ground state.", "The gap in r²SCAN is typically 20 to 30% too narrow, by our tests."], "caution": "Some of these results are doubtful; see the notes after them.", "structure": {"cell": {"a": 4.093, "c": 7.172}, "sites": [["La", "2d", "1/3", "2/3", 0.2885], ["O", "2d", "1/3", "2/3", 0.6236], ["Se", "1a", 0, 0, 0]], "relaxed_in": "r²SCAN", "starting_structure": "a measured one from the Crystallography Open Database"}, "values": {"host_band_gap_eV": 3.38, "stable_charges": null, "transition_levels": [{"charges": "+2/0", "above_valence_band_eV": null, "below_conduction_band_eV": null}, {"charges": "0/-1", "above_valence_band_eV": 0.73, "below_conduction_band_eV": 2.65}]}, "ground_state": {"method": "r²SCAN", "program": "our DFT code", "energy_above_hull_meV_per_atom": 0, "magnetic_order": "none"}, "notes_on_the_results": {"notes": ["VASP then ran HSE06 on five of the defect's structures and on the perfect cell, with the atoms held. Those are the states that were stable in r²SCAN or might become so, and the hybrid hasn't tested any other charge. The valence-band top is the perfect cell's highest level, moved by r²SCAN's step from its k-point to the true top, and the gap of 3.4 eV is HSE06's by our DFT code.", "The study in r²SCAN has these doubts. The closed shell at a charge of +1 came out unstable beside a stable open one, from whose structure it wasn't started. So a lower form or spin of it may have been missed, and its energy and levels aren't settled. The hybrid ran only on its structures, so a level beside a charge of +1 isn't settled here either.", "As the Fermi level rises through the gap, the defect's charge seems to go from +2 to 0, then −1. (+2/0) isn't settled, and came out 0.33 eV above the valence-band top and 3.06 eV below the conduction-band bottom. It takes more than one electron at once (negative U), and there the charge +1 lies 0.48 eV higher. (0/−1) lies 0.73 eV above the valence-band top and 2.65 eV below the conduction-band bottom.", "Counting from the valence-band top, the study from r²SCAN's energies, in the same gap, has (+2/0) unsettled at 0.07 eV; (0/−1) at 0.82 eV. That study's energy at a charge of 0 isn't plain r²SCAN's, whose self-interaction tends to spread a carrier. The trapped hole's energy is taken from its orbital, as calculated in the same structure without that carrier. Not all of that study's levels are settled.", "At a charge of −1, it has 4 La at 2.35 to 2.40 Å, where O had 4 La at 2.40 to 2.45 Å. At a charge of 0, with one unpaired electron and 73% of the atoms' spin on one N, it has 4 La at 2.38 to 2.50 Å, where O had 4 La at 2.40 to 2.45 Å. At a charge of +2, with one unpaired electron and 89% of the atoms' spin on one N and one O, it has 1 O at 1.39 Å and 2 La at 2.48 to 2.51 Å, where O had 4 La at 2.40 to 2.45 Å (of which 2 La are now 2.86 Å away), and lies 0.6 Å off the site, and one O atom has moved 1.0 Å towards the defect's site.", "With self-interaction taken out, the study in r²SCAN traps a hole 0.82 eV from the valence-band top, at a charge of 0. Methods can differ by half an eV or more on such a carrier, even on one structure.", "Much of the conduction-band bottom lies on La, whose 4f levels r²SCAN misplaces, so the defect's levels are less sure than usual.", "HSE06 often makes so wide a gap too narrow, by a few tenths of an eV or, in the widest, by over 2 eV, so levels may lie further from one edge or both than is given, and one just inside the true gap may be missed."]}, "run_times": {"this_property": ["Our DFT code, r²SCAN single point (5 atoms, 144 k-points): 4 s on 4 vCPUs (Intel Xeon 6975P-C).", "Our DFT code, HSE06 single point (5 atoms, 144 k-points): 18 s on 16 vCPUs (AMD EPYC).", "Our DFT code, r²SCAN single point with band energies (5 atoms, 196 k-points, bands at 4 k-points): 6 s on 4 vCPUs (Intel Xeon Platinum 8375C).", "Our DFT code, r²SCAN DFPT Γ-point phonons, permittivity and Born charges with their ground state (5 atoms, 196 k-points, further k-points of its own for the field's response): 12 s on 16 vCPUs (AMD EPYC).", "pydefect, finite-size charge corrections, 26 runs: 2 to 3 s each on 4 vCPUs, summing to 59 s.", "Its runs, timed or not, include those on the perfect crystal, and the semilocal search for the defect's structures."]}}